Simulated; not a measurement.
{"fragment": "SiH2SiH2", "formula": "Si2H4", "covered_by": "Si*, 15 in the cell, or 12.8 a nm²", "face": "CoSi(100)", "about": "Part of a network of reactions for the thermal atomic layer deposition of CoSi on itself. The slab was cut from the crystal at rev-vdW-DF2's lattice (a = 4.419 Å), and is 7.5 Å thick, with its lowest 50% of atoms held and Co and Si outermost. In rev-vdW-DF2 it had the lowest surface energy, by only 1 to 3%, of 29 endings of 6 low-index faces that aren't polar, each in its smallest cell, at chemical potentials midway between those of the film's equilibria with its two neighbouring solids. In rev-vdW-DF2's tests of this slab with Cl, CO and an adatom, a finer k-mesh than the energies' moved an energy of adsorption by up to 0.008 eV (0.5%), a wider cell (where the site was the same) by 0.005 eV (0.3%), and more held layers by 0.01 eV (0.7%), where the percentages are of those energies' mean size. The clean slab has no moment in rev-vdW-DF2, but r²SCAN+rVV10 has a magnetic state that is 20 meV an atom lower, which isn't used.", "method": "Plane-wave PAW DFT in our DFT code. rev-vdW-DF2 made the structures and vibrations, from starts that learned potentials proposed, and r²SCAN+rVV10, optB88-vdW and RPBE are single points on those structures. optB88-vdW is close kin to rev-vdW-DF2, so their agreement shows little. RPBE has no dispersion, so it binds large fragments too weakly, to the slab and to each other. A star marks what is adsorbed. Energies are electronic, with no zero-point energy unless they say so. PET-MAD ran with D3 dispersion. The slab is Co48Si48, with its lowest 48 atoms held, in a cell of 1.17 nm² by 25 Å, with a dipole correction. Its k-mesh is 2×2 shifted for structures and 3×3 for energies, which are extrapolated from a Gaussian smearing of 0.2 eV. Each energy had a search for lower electronic states. rev-vdW-DF2's also tested for a magnet, and the other methods have spin only where it found one. In a bond or a structure the slab's atoms are marked (s) and the layer's (l), and z is from the slab's highest atom under the layer alone. Atoms count as bonded within 1.22 times the sum of their covalent radii plus 0.1 Å, and hollows of different stacking aren't told apart. Wavenumbers are with the slab held still, so by the reduced mass the stretch of a bond to one of its atoms is too low, by up to about half where that atom is much the lighter. The layer is held still too, so the stretch of a heavy atom's bond to one of its light atoms can be several times too low. The layer serves as the surface. Its atoms stay near their places in the lowest arrangement found in which all touch the slab, and none of the slab's moves by over about 1.8 Å. Each energy is taken against that layer alone. Whatever the equation names is added to the whole layer. Whether such a layer would form, or last at a process's temperature, isn't tested here.", "the_layer_alone_in_rev-vdW-DF2": {"copies_by_their_bonds": {"Si to 1 Co and 1 Si": 6, "Si to 1 Co": 6, "Si to 1 Co and 2 Si": 3}, "contacts_of_bonding_length_between_copies": {"Si–Si": 21}}, "known_errors": ["Against 9 binding energies of H, O and small molecules on Ru, Rh and Ir, derived from measurements, the mean absolute error was 0.33 eV (29% of the mean size) in rev-vdW-DF2, 0.49 (43%) in r²SCAN+rVV10, 0.33 (29%) in optB88-vdW and 0.29 (25%) in RPBE. In rev-vdW-DF2, all of them were too strong. RPBE's error is mostly that of NH₃ and two alkanes, which it binds too weakly or not at all. In rev-vdW-DF2, 7 differences between them of over 0.2 eV (0.61 on average) were 25% off, and 100% had the right sign. So rev-vdW-DF2 missed our pass mark (0.2 eV and 25%, with differences under 50% off and 85% right in sign). Trends between faces are barely tested. No measured case had a halogen, a precursor or a large ligand, or was on Mo or a compound.", "That check is of clean faces. Among spectators only two values were checked, water's binding among O on Ru and CO's barrier to burning among O on Rh (with 0.44 of a layer, against the measured 0.5), and the mean absolute error was 0.18 eV (20% of the mean size) in rev-vdW-DF2, 0.33 (37%) in r²SCAN+rVV10, 0.18 (21%) in optB88-vdW and 0.27 (30%) in RPBE. These are too few for a pass.", "A lower arrangement may exist. A fragment that is no step's reactant has seldom had such a start.", "Of 161 random states and tops on covered faces, a search twice as long from another seed found one lower by over 0.1 eV for 29 (18%), by 1.12 eV at most, and only a higher one for 25. It found one for 1 of the 2 that had none.", "In 14 random cases with no spin in the narrower cells, VASP's r²SCAN+rVV10 gave the saddles' heights over their two ends within 0.008 eV of this program's on average (1.0% of their mean size), and 0.04 eV at worst."], "search": "The learned potential PET-MAD relaxed 40 starts, and then 16 changes to the lowest. Another learned potential relaxed the lowest again, with more starts. DFT relaxed 3 of the proposed structures.", "reaction": "2 SiH4(g) → SiH2SiH2* + 2 H2(g)", "its_energy_eV": {"covered": {"rev-vdW-DF2": -0.79, "r²SCAN+rVV10": -0.73, "optB88-vdW": -0.83, "RPBE": -0.25, "range": "0.58 eV, 89% of their mean size (0.10 eV without RPBE)", "signs": "agree"}, "clean": {"rev-vdW-DF2": -2.16, "r²SCAN+rVV10": -2.5, "optB88-vdW": -1.83, "RPBE": -1.27}}, "rise_from_the_clean_face_eV": {"rev-vdW-DF2": 1.37, "r²SCAN+rVV10": 1.76, "optB88-vdW": 1.0, "RPBE": 1.02, "range": "0.76 eV, 59% of their mean size (0.76 eV without RPBE)", "signs": "agree"}, "in_rev-vdW-DF2": {"bonded": "Si to 1 Si (×2)", "bonded_on_the_clean_face": "Si to 1 Co and 1 Si; H to 1 Co (×2); Si to 2 Co and 2 Si", "bonds_to_the_slab_Å": {"Si1–Si(l)": [2.35], "Si4–Si(l)": [2.36]}, "own_bonds_Å": {"Si1–H2": 1.5, "Si1–H3": 1.5, "Si1–Si4": 2.37, "Si4–H5": 1.5, "Si4–H6": 1.5}, "bader_charge_e": 0.05, "bader_charges_e": {"Si1": 1.31, "H2": -0.64, "H3": -0.64, "Si4": 1.28, "H5": -0.64, "H6": -0.64}, "work_function_eV": {"the_layer_alone": 4.51, "with_it": 4.65}, "wavenumbers_cm-1": "52 83 126 253 300 342 416 418 553 613 645 653 875 890 2094 2099 2117 2122", "structure_Å": "Si1 0.00 0.00 4.40; H2 -0.91 0.67 5.38; H3 1.42 0.26 4.83; Si4 -0.43 -2.33 4.35; H5 -1.55 -2.61 5.31; H6 0.79 -3.05 4.85; Si(l) -0.28 0.89 2.24; Si(l) -1.08 -3.16 2.24"}, "notes_on_the_results": {"doubts": ["SiH2SiH2* moves an atom of the slab or the layer by 1.0 Å, so it doesn't simply lie on the face as that was cut."]}, "run_times": ["a search for a fragment's layers with the learned potential PET-MAD (120 atoms): 4,148 s on 16 vCPUs (AMD EPYC).", "anneals by molecular dynamics, and relaxations with a learned potential, and not DFT (111 atoms): 168 s on one shared H100.", "relaxations with a learned potential, and not DFT, 2 runs (111 to 117 atoms): 1 to 18 s each on one shared H100.", "rev-vdW-DF2 relaxation of a slab in our DFT code, 7 runs (111 to 117 atoms): 69 to 308 s each on 16 vCPUs (AMD EPYC, Intel Xeon).", "rev-vdW-DF2 single point on a slab in our DFT code, with a search for lower electronic states, 4 runs (111 to 117 atoms): 29 to 1,537 s each on 16 vCPUs (AMD EPYC, Intel Xeon).", "a search for a fragment's poses with the learned potential PET-MAD (117 atoms): 370 s on 16 vCPUs (Intel Xeon).", "r²SCAN+rVV10 single point on a slab in our DFT code, with a search for lower electronic states, 2 runs (111 to 117 atoms): 327 to 332 s each on 16 vCPUs (AMD EPYC, Intel Xeon).", "optB88-vdW single point on a slab in our DFT code, with a search for lower electronic states, 2 runs (111 to 117 atoms): 59 to 195 s each on 16 vCPUs (AMD EPYC, Intel Xeon).", "RPBE single point on a slab in our DFT code, with a search for lower electronic states, 2 runs (111 to 117 atoms): 119 to 170 s each on 16 vCPUs (Intel Xeon).", "rev-vdW-DF2 force constants of an adsorbate by finite differences in our DFT code (117 atoms): 546 s on 16 vCPUs (AMD EPYC)."]}